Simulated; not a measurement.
{"formula": "Co2FeAl", "space_group": "Fm-3m", "property": "dilute substitutional solute", "of": {"solute": "Sc"}, "method": {"name": "r²SCAN supercell, relaxed in a fixed cell and corrected for its strain", "program": "dft", "known_error": "In pure non-magnetic metals, plain r²SCAN missed 22 measured heats of solution by 0.13 eV on average and up to 0.5, 32 changes of volume by 0.6 Å³ and up to 3.8, with transition metals' the worst, and 18 bindings with a vacancy by 0.07 eV and up to 0.2, and all three heats at saturation were 0.3 to 0.7 eV too high; no compound was checked; no magnet was checked in this functional."}, "notes": ["One atom of Sc took the place of one of Fe or Al or Co in a ferromagnetic supercell of 64 atoms that repeats every 9.8 Å, and the atoms were relaxed in the fixed cell. Each of three unlike sites was calculated.", "No site between the atoms was calculated. Each relaxation kept its starting symmetry, so a lower form with less would have been missed. Zero-point motion and the entropy of vibrations are left out.", "The remaining notes are on the crystal's structure and ground state.", "r²SCAN can give a metal moments that are too large, or that the real one lacks, and can choose the wrong order."], "structure": {"cell": {"a": 5.659}, "sites": [["Co", "8c", 0.25, 0.25, 0.25], ["Fe", "4a", 0, 0, 0], ["Al", "4b", 0.5, 0.5, 0.5]], "relaxed_in": "r²SCAN", "starting_structure": "a calculated one from the Materials Project"}, "values": {"replaces": "Fe", "heat_of_solution_from_its_element_eV": -0.18, "chemical_potential_of_the_replaced_atom_for_that_heat_from_its_element_eV": -0.5, "heat_of_solution_at_saturation_eV": 0.43, "change_of_volume_Å3_per_solute_atom": 6.6, "solute_moment_μB": -0.3}, "ground_state": {"method": "r²SCAN", "program": "dft", "energy_above_hull_meV_per_atom": 0, "magnetic_order": "ferromagnetic"}, "notes_on_the_results": {"notes": ["Its heat of solution on Fe is −0.18 eV, counted from hcp Sc (space group P6_3/mmc, ferromagnetic in r²SCAN, unlike the real metal; the moments lower it by about 40 meV per atom), so dissolving it gives off heat. That is for the growth of the host that favours the solute most, with a chemical potential, counted from the element at 0 K, of −0.50 eV for Fe, in equilibrium with elemental Co and solid CoAl from the Materials Project. It would be 0.04 eV on Al and 1.30 eV on Co, in the growth that favours each. So those differences aren't site preferences. In a growth in which the host is poorest in Fe, the Sc prefers the site of Fe to that of Al by 0.27 eV. In a growth in which the host is poorest in Al, the Sc prefers the site of Fe to that of Al by 0.18 eV. In a growth in which the host is poorest in Co, the Sc prefers the site of Fe to that of Al by 0.27 eV. At saturation the heat on Fe is 0.43 eV, with chemical potentials, counted from the elements at 0 K, of −0.39 eV for Sc and −0.28 eV for Fe, in equilibrium with solid CoAl from the Materials Project and solid Sc₂Co₃Al from Alexandria. That heat depends on how stable solid Sc₂Co₃Al really is, for which only a predicted structure was used. The higher that is, the less dissolves.", "Relaxing moves the nearest atoms: 8 Co by 0.07 Å outwards on average; 6 Al by 0.02 Å outwards on average. By the cell's stress and the host's bulk modulus, each atom of Sc would swell the crystal by 6.6 Å³, or 58% of a mean atom's volume. For the fixed cell's strain, 0.02 eV has been taken off its energy there. The Sc has a moment of 0.27 μB, against the host's. It changes the crystal's net moment by −5.06 μB."]}, "run_times": {"this_property": ["Choice of a supercell: 3 s on 16 vCPUs (Intel Xeon).", "r²SCAN single point, 3 runs (4 atoms, 3,456 k-points, spin-polarised): 8 to 10 s each on 4 vCPUs, summing to 27 s.", "r²SCAN single point, 9 runs (64 atoms, spin-polarised): from 25 s (3×3×3 k-mesh) to 2.5 min (6×6×6 k-mesh) on 16 vCPUs (AMD EPYC), summing to 8.0 min.", "r²SCAN relaxation in a fixed cell, 6 runs (64 atoms, 3×3×3 k-mesh, spin-polarised): from 34 s to 74 s (both of those: 5 steps) on 16 vCPUs (AMD EPYC), summing to 4.7 min.", "Together these used 3.4 vCPU-hours.", "Its runs, timed or not, include those on the perfect crystal, but not any shared ones behind its elements' energies and its competing phases."]}}